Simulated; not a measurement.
{"formula": "Ca2SiB2O7", "space_group": "P-42_1m", "property": "Seebeck coefficient against doping and temperature", "of": {"carriers": "electrons"}, "method": {"name": "Boltzmann equation at a constant relaxation time, on r²SCAN's bands with spin–orbit coupling", "program": "The DFT code and BoltzTraP2 26.3.1", "known_error": "In our only tests with gaps over 1 eV in r²SCAN, on three oxides and TiCoSb, whose gaps reach 2.2 eV, it fell short of all 14 measured coefficients, typically by a third."}, "notes": ["BoltzTraP2 interpolated the bands from 83 k-points that symmetry leaves distinct, and misses further points near the edges by about 3 meV.", "Each mass is that of one parabolic band with as many electrons and the same conductivity or Seebeck coefficient.", "The values without an axis are for grains of all orientations side by side.", "While one sign of carrier conducts, the coefficient depends on how the relaxation time changes with energy, and not on its length. The second set of values has scattering in proportion to the density of states, which in doped crystals missed measurements by more, nearly always falling short, and sometimes had the wrong sign.", "The highest power factor is sought among the dopings of 10¹⁷ to 10²¹ per cm³ that give the coefficient the carriers' own sign, and leave the Fermi level within 0.5 eV of the gap.", "Doping only moves the Fermi level in the static crystal's bands, which is crude at 10²¹ per cm³. Phonon drag and polarons are left out, and whether the crystal can be so doped or so heated isn't calculated.", "The remaining notes are on the crystal's structure and ground state.", "The gap in r²SCAN is typically 20 to 30% too narrow, by our tests."], "structure": {"cell": {"a": 7.103, "c": 4.806}, "sites": [["Ca", "4e", 0.1604, 0.6604, 0.4895], ["Si", "2a", 0, 0, 0], ["B", "4e", 0.3671, 0.8671, 0.0381], ["O", "2c", 0, 0.5, 0.8413], ["O", "4e", 0.3559, 0.8559, 0.7513], ["O", "8f", 0.0788, 0.1763, 0.813]], "relaxed_in": "r²SCAN", "starting_structure": "a measured one from the Crystallography Open Database"}, "values": {"net_doping_per_cm3": [1e+18, 1e+19, 1e+20, 1e+21], "seebeck_coefficient_microvolt_per_K": {"300 K": [-428, -236, -82, -23], "600 K": [-520, -324, -146, -49], "900 K": [-578, -381, -195, -75]}, "seebeck_coefficient_with_scattering_by_density_of_states_microvolt_per_K": {"300 K": [-375, -188, -49, 21], "600 K": [-464, -269, -95, 25], "900 K": [-515, -318, -132, 15]}, "seebeck_coefficient_by_axis_microvolt_per_K": {"a": {"300 K": [-429, -237, -84, -27], "600 K": [-523, -327, -149, -55], "900 K": [-584, -387, -201, -82]}, "c": {"300 K": [-425, -232, -77, 6], "600 K": [-510, -314, -132, -3], "900 K": [-558, -361, -171, -32]}}, "conductivity_over_relaxation_time_1e18_per_ohm_m_s": {"300 K": [0.046, 0.46, 4.3, 26], "600 K": [0.043, 0.43, 4.0, 25], "900 K": [0.039, 0.39, 3.7, 23]}, "conductivity_over_relaxation_time_by_axis_1e18_per_ohm_m_s": {"a": {"300 K": [0.052, 0.52, 4.9, 34], "600 K": [0.05, 0.49, 4.7, 33], "900 K": [0.046, 0.46, 4.4, 30]}, "c": {"300 K": [0.033, 0.33, 2.9, 10], "600 K": [0.03, 0.29, 2.7, 9.5], "900 K": [0.025, 0.25, 2.2, 9.0]}}, "fermi_level_above_the_conduction_band_bottom_eV": {"300 K": [-0.06, 0.0, 0.12, 0.44], "600 K": [-0.18, -0.06, 0.1, 0.42], "900 K": [-0.33, -0.15, 0.06, 0.39]}, "conductivity_mass_in_electron_masses": {"300 K": [0.61, 0.62, 0.66, 1.1], "600 K": [0.66, 0.66, 0.7, 1.1], "900 K": [0.72, 0.73, 0.77, 1.2]}, "seebeck_mass_in_electron_masses": {"300 K": [0.6, 0.6, 0.62, 0.75], "600 K": [0.62, 0.62, 0.63, 0.82], "900 K": [0.64, 0.64, 0.66, 0.87]}, "highest_power_factor_over_relaxation_time_1e10_W_per_m_K2_s": {"300 K": 3.2, "600 K": 8.6, "900 K": 15}, "doping_at_that_power_factor_per_cm3": {"300 K": 4e+19, "600 K": 1e+20, "900 K": 2e+20}, "seebeck_coefficient_at_that_power_factor_microvolt_per_K": {"300 K": -137, "600 K": -141, "900 K": -141}, "gap_of_these_bands_eV": 6.6}, "ground_state": {"method": "r²SCAN", "program": "dft", "energy_above_hull_meV_per_atom": 0, "magnetic_order": "none"}, "notes_on_the_results": {"notes": ["The bands have a gap of 6.60 eV, against a gap of 6.61 eV without spin–orbit coupling.", "Within 0.3 eV of their bottom, the conduction bands have minima at Γ (one valley)."]}, "run_times": {"this_property": ["r²SCAN+SOC single point with band energies, 3 runs (24 atoms, 48 k-points): from 23 s (bands at 19 k-points) to 59 s (bands at 77 k-points) on 16 vCPUs (AMD EPYC), summing to 1.8 min.", "BoltzTraP2, band interpolation and Boltzmann transport (24 atoms, 30 bands, 83 irreducible k-points): 8 s on 4 vCPUs (Intel Xeon).", "BoltzTraP2, band interpolation and search for valleys (24 atoms, 30 bands, 83 irreducible k-points): 3 s on 4 vCPUs (Intel Xeon).", "Together these used 30 vCPU-minutes."]}}